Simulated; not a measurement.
{"formula": "La2Rh3PdGa4", "space_group": "P-4m2", "property": "orbital make-up of the electronic states", "method": {"name": "r²SCAN, with Löwdin's projections of the states", "program": "our DFT code", "known_error": "In our tests on 61 crystals, our DFT code and VASP agreed within 0.05 eV on a centre and 1 point on a share nine times in ten, but another choice of orbitals often changes a share by 10 to 60% of itself, and typically moves a centre by 0.1 eV, or by 0.3 for an early metal's d and 0.7 for a metal's p."}, "notes": ["Our DFT code projects the states on free atoms' orbitals, made orthogonal by Löwdin's method, and our own script averages over energy, so counts and shares are approximate.", "A shell's centre is the mean energy of the middle 80% of its filled states, over all its element's atoms, and its marks are the means around their 10% and 90% points. Its count includes its share of the bonds, so a formally empty shell has one too.", "Energies are from the Fermi level, and states are counted down to −12 eV, or −17 for La 5d, Ga 4s and Ga 4p. A shell may have gaps between its marks, so its centre is a mean and needn't be a level. Weight in a distant band can pull a mark far out, and the centre too.", "Densities of states are of both spins, and are converged to about 5%, except beside narrow peaks and in dips. Those at the Fermi level are averaged over about 0.1 eV, so beside a steep edge they take in its tail.", "The rest of the states lies in shells that aren't named, such as most elements' outer s, or in no orbital, as between the atoms. Most metals' empty p shells aren't projected on, so their neighbours' counts and shares take in part of that weight.", "The d shell of La is wide enough to take in part of the neighbours' states, so its weight in the filled states and at the Fermi level can be too high.", "The f shell of La is empty in the free atom, so its count is mixed in from other states, and its weight in the filled states and at the Fermi level depends much on the projection."], "values": {"filled_shells": {"La 5d": {"electrons_per_atom": 2.0, "centre_eV": -2.73, "lower_mark_eV": -6.8, "upper_mark_eV": -0.3}, "La 4f": {"electrons_per_atom": 0.2, "centre_eV": -1.87, "lower_mark_eV": -4.6, "upper_mark_eV": -0.2}, "Rh 4d": {"electrons_per_atom": 8.4, "centre_eV": -2.51, "lower_mark_eV": -4.2, "upper_mark_eV": -1.3}, "Pd 4d": {"electrons_per_atom": 9.2, "centre_eV": -3.71, "lower_mark_eV": -5.0, "upper_mark_eV": -2.3}, "Ga 4s": {"electrons_per_atom": 1.1, "centre_eV": -6.82, "lower_mark_eV": -8.3, "upper_mark_eV": -2.4}, "Ga 4p": {"electrons_per_atom": 2.0, "centre_eV": -2.94, "lower_mark_eV": -5.7, "upper_mark_eV": -0.5}}, "states_at_the_fermi_level_per_eV_per_atom": 0.55, "mean_states_per_eV_per_atom_in_ranges_from_the_fermi_level": {"−1.5 to 0 eV": 0.48, "−0.3 to 0 eV": 0.48, "0 to 0.3 eV": 0.76, "0 to 1.5 eV": 0.61}, "shares_at_the_fermi_level_percent": {"Ga 4p": 34, "La 5d": 26, "Rh 4d": 24, "Ga 4s": 4, "La 4f": 3, "Pd 4d": 3, "the rest": 6}, "states_at_the_fermi_level_per_eV_per_atom_of_its_element": {"La 5d": 0.7, "La 4f": 0.093, "Rh 4d": 0.44, "Pd 4d": 0.15, "Ga 4s": 0.051, "Ga 4p": 0.47}}, "structure": {"cell": {"a": 4.293, "c": 10.281}, "sites": [["La", "2g", 0, 0.5, 0.2502], ["Rh", "1a", 0, 0, 0], ["Rh", "2g", 0, 0.5, 0.6291], ["Pd", "1b", 0.5, 0.5, 0], ["Ga", "1c", 0.5, 0.5, 0.5], ["Ga", "1d", 0, 0, 0.5], ["Ga", "2g", 0, 0.5, 0.8732]], "relaxed_in": "r²SCAN", "starting_structure": "a calculated one from the Alexandria database"}, "ground_state": {"method": "r²SCAN", "program": "our DFT code", "energy_above_hull_meV_per_atom": 29, "magnetic_order": "none"}, "notes_on_the_results": {"notes": ["Within 1.5 eV of the Fermi level the density of states, per eV and atom and averaged over about 0.1 eV, is highest (0.85) at +0.25 eV. It stays above half of that from −0.78 to +1.13 eV. Within 1.5 eV of the Fermi level it is lowest (0.32) at −1.00 eV."]}, "run_times": {"this_property": ["Our DFT code, r²SCAN single point with density of states (10 atoms, 256 k-points, 1,575-point k-mesh for the density of states): 33 s on 16 vCPUs (AMD EPYC)."]}}